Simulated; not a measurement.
{"formula": "BaAl4S7", "space_group": "Pmn2_1", "property": "lattice thermal conductivity", "of": {"temperature_K": 300}, "method": {"name": "the phonons' Boltzmann equation with three-phonon, four-phonon and isotope scattering, and wave-like tunnelling between branches, on forces from r²SCAN", "program": "The DFT code, phono3py 4.13 and FourPhonon 1.3, with our own scripts for the force constants", "known_error": "In our test of r²SCAN near 300 K on 44 crystals that are bonded in three dimensions, it lay typically 13% above single crystals' measured values and 50% above polycrystals', and one in ten was off by a factor of 2."}, "notes": ["The conductivity is a mean over directions, for the perfect lattice as it is at 0 K, whether or not that survives to this temperature.", "The force constants were fitted to the forces in 70 randomly displaced supercells, with Born charges found by perturbation theory with r²SCAN.", "The strongest bonds set the cubic forces' share, which says little of a loosely held atom.", "The carriers' medians are weighted by the heat that each mode carries, and that of the free path needn't be the product of the other two. These medians follow whichever modes still carry the heat, so more scattering can raise them.", "Branches are counted from the lowest at each wavevector.", "The phonons' mesh has 243 wavevectors, and a listed mode's share of the heat is that of all its equivalent wavevectors together. The modes nearest Γ also stand for the longer waves that the mesh misses, so their shares, and those of the lowest frequencies, depend on the mesh.", "Tunnelling between branches is in the conductivity, and is left out of the shares of the heat and of the medians.", "The grains' walls are taken to scatter every phonon. The values by axis within one grain have the bulk crystal's tunnelling.", "An element's sites are numbered in the order in which the structure lists them.", "Wavevectors q are in the reciprocal axes of the conventional cell.", "The remaining notes are on the crystal's structure and ground state.", "The gap in r²SCAN is typically 20 to 30% too narrow, by our tests."], "values": {"conductivity_W_per_m_K": 1.1, "conductivity_by_axis_W_per_m_K": {"a": 0.74, "b": 1.2, "c": 1.4}, "isotopically_pure_conductivity_W_per_m_K": 1.1, "conductivity_in_100_nm_grains_W_per_m_K": 1.0, "conductivity_by_axis_within_one_100_nm_grain_W_per_m_K": {"a": 0.68, "b": 1.0, "c": 1.4}, "frequency_below_which_heat_is_carried_in_100_nm_grains_cm-1": {"50%": 136, "90%": 413}, "percent_of_heat_by_the_lowest_three_branches_in_100_nm_grains": 23, "lattice_thermal_diffusivity_mm2_per_s": 0.72, "isochoric_heat_capacity_MJ_per_m3_K": 1.54, "heat_carriers": {"median_free_path_nm": 2.6, "median_speed_km_per_s": 1.5, "median_lifetime_ps": 2.1, "percent_of_heat_capacity_that_carries_half_the_heat": 7.0}, "frequency_below_which_heat_is_carried_cm-1": {"50%": 120, "90%": 358}, "percent_of_heat_by_frequency_cm-1": {"0 to 50": 33, "50 to 100": 13, "100 to 150": 11, "150 to 200": 15, "200 to 250": 8, "250 to 300": 5, "300 to 350": 5, "350 to 400": 2, "400 to 450": 3, "450 to 500": 3, "over 500": 3}, "percent_of_heat_by_branch": {"1": 11, "2": 12, "3": 7, "4": 1, "5": 2, "6": 0, "7 to 72": 67}, "modes_that_carry_the_most_heat": [{"branch": 3, "at": "q = (0, 1/9, 0)", "equivalent_wavevectors": 2, "frequency_cm-1": 28, "speed_km_per_s": 4.2, "lifetime_ps": 19, "percent_of_heat": 3.9}, {"branch": 2, "at": "q = (1/3, 1/9, 0)", "equivalent_wavevectors": 4, "frequency_cm-1": 24, "speed_km_per_s": 2.1, "lifetime_ps": 18, "percent_of_heat": 2.0}, {"branch": 2, "at": "q = (0, 0, 1/9)", "equivalent_wavevectors": 2, "frequency_cm-1": 16, "speed_km_per_s": 2.5, "lifetime_ps": 24, "percent_of_heat": 1.8}, {"branch": 2, "at": "q = (0, 1/9, 0)", "equivalent_wavevectors": 2, "frequency_cm-1": 16, "speed_km_per_s": 2.5, "lifetime_ps": 23, "percent_of_heat": 1.7}, {"branch": 2, "at": "q = (1/3, 0, 0)", "equivalent_wavevectors": 2, "frequency_cm-1": 19, "speed_km_per_s": 2.3, "lifetime_ps": 18, "percent_of_heat": 1.5}, {"branch": 2, "at": "q = (0, 1/9, 1/9)", "equivalent_wavevectors": 4, "frequency_cm-1": 26, "speed_km_per_s": 2.5, "lifetime_ps": 12, "percent_of_heat": 1.5}, {"branch": 3, "at": "q = (0, 0, 1/9)", "equivalent_wavevectors": 2, "frequency_cm-1": 31, "speed_km_per_s": 4.4, "lifetime_ps": 5.9, "percent_of_heat": 1.4}, {"branch": 1, "at": "q = (1/3, 1/9, 0)", "equivalent_wavevectors": 4, "frequency_cm-1": 24, "speed_km_per_s": 2.1, "lifetime_ps": 12, "percent_of_heat": 1.4}], "heat_capacity_weighted_anharmonic_linewidth_percent_of_frequency": 2.7, "cubic_forces_at_classical_thermal_displacements_percent_of_harmonic": 17, "four_phonon_percent_of_heat_carrying_phonons_scattering": 14, "tunnelling_percent_of_conductivity": 23}, "structure": {"cell": {"a": 14.908, "b": 6.253, "c": 5.924}, "sites": [["Ba", "2a", 0, 0.1566, 0], ["Al", "4b", 0.1194, 0.6711, 0.4009], ["Al", "4b", 0.2479, 0.1848, 0.4179], ["S", "2a", 0, 0.856, 0.5152], ["S", "4b", 0.1168, 0.3283, 0.5058], ["S", "4b", 0.1193, 0.6939, 0.0232], ["S", "4b", 0.2511, 0.1672, 0.0286]], "relaxed_in": "r²SCAN", "starting_structure": "a measured one from the Crystallography Open Database"}, "ground_state": {"method": "r²SCAN", "program": "dft", "energy_above_hull_meV_per_atom": 0, "magnetic_order": "none"}, "notes_on_the_results": {"notes": ["The conductivity would be 15% higher without four-phonon scattering, and unchanged in the relaxation-time approximation.", "Our own correction for the longest sound waves, which phono3py's mesh samples poorly, gives 7% of the conductivity.", "Tunnelling isn't calculated again for the mean values without four-phonon scattering, with one isotope of each element and in grains, but is held at 0.25 W/(m K).", "By the fitted force constants, the lowest optical mode at Γ is 37 cm⁻¹, moving the atoms mostly along c, with 98% of its kinetic energy on Ba; and the lowest mode of the waves that double the cell, at q = (1/2, 0, 0), is 24 cm⁻¹, moving the atoms mostly along b, with 44% of its kinetic energy on Ba, 39% on S (11% on S3 and 11% on S2) and 17% on Al. Under 40 cm⁻¹ the fit can be off by tens of cm⁻¹, and can hide a weak instability.", "A separate calculation of its harmonic spectrum, by frozen waves, found no imaginary mode at its own wavevectors."]}, "run_times": {"this_property": ["Drawing of randomly displaced supercells: 2 s on 4 vCPUs (AMD EPYC).", "r²SCAN single point, 74 runs: from 9 s (72 atoms, 3 k-points) to 55 s (120 atoms, 8 k-points) on 16 vCPUs (AMD EPYC), summing to 21 min.", "r²SCAN DFPT permittivity and Born charges with their ground state (24 atoms, 18 k-points, further k-points of its own for the field's response): 18 s on 16 vCPUs (AMD EPYC).", "phono3py and FourPhonon, phonon Boltzmann transport with three-phonon scattering and randomly sampled four-phonon processes, after a fit of force constants to given forces (24 atoms, 243 three-phonon q-points): 5.8 min on 16 vCPUs (AMD EPYC).", "Together these used 7.2 vCPU-hours."]}}